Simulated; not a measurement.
{"formula": "Mg2Si", "space_group": "Fm-3m", "property": "Seebeck coefficient against doping and temperature", "of": {"carriers": "holes"}, "method": {"name": "Boltzmann equation at a constant relaxation time, on r²SCAN's bands with spin–orbit coupling", "program": "The DFT code and BoltzTraP2 26.3.1", "known_error": "In our tests on 18 doped crystals with gaps under 1 eV in r²SCAN, it missed 76 measured coefficients by 24 μV/K in the median, and nine in ten by under 100."}, "notes": ["BoltzTraP2 interpolated the bands from 236 k-points that symmetry leaves distinct, and misses further points near the edges by about 2 meV.", "The undoped values hang on the gap, and the coefficient above all on the assumption that electrons and holes have the same relaxation time. At 300 K they hold only for a perfect crystal, since a real one's defects can outnumber so few carriers.", "Each mass is that of one parabolic band with as many holes and the same conductivity or Seebeck coefficient. Those are of the holes alone, and count the undoped crystal's own among them.", "While one sign of carrier conducts, the coefficient depends on how the relaxation time changes with energy, and not on its length. The second set of values has scattering in proportion to the density of states, which in doped crystals missed measurements by more, nearly always falling short, and sometimes had the wrong sign.", "The highest power factor is sought among the dopings of 10¹⁷ to 10²¹ per cm³ that give the coefficient the carriers' own sign, and leave the Fermi level within 0.5 eV of the gap.", "Doping only moves the Fermi level in the static crystal's bands, which is crude at 10²¹ per cm³. Phonon drag and polarons are left out, and whether the crystal can be so doped or so heated isn't calculated."], "caution": "Some of these results are doubtful; see the notes after them.", "values": {"net_doping_per_cm3": [1e+18, 1e+19, 1e+20, 1e+21], "seebeck_coefficient_microvolt_per_K": {"300 K": [564, 367, 179, 48], "600 K": [177, 431, 256, 91], "900 K": [-2, 169, 295, 127]}, "seebeck_coefficient_with_scattering_by_density_of_states_microvolt_per_K": {"300 K": [507, 313, 142, 32], "600 K": [-162, 342, 216, 63], "900 K": [-173, -56, 236, 90]}, "conductivity_over_relaxation_time_1e18_per_ohm_m_s": {"300 K": [0.068, 0.68, 6.8, 64], "600 K": [0.18, 0.69, 6.6, 63], "900 K": [1.3, 1.4, 6.6, 62]}, "undoped_seebeck_coefficient_microvolt_per_K": {"300 K": -99, "600 K": -30, "900 K": -23}, "undoped_seebeck_coefficient_with_scattering_by_density_of_states_microvolt_per_K": {"300 K": -569, "600 K": -283, "900 K": -182}, "undoped_conductivity_over_relaxation_time_1e18_per_ohm_m_s": {"300 K": 0.00092, "600 K": 0.18, "900 K": 1.4}, "undoped_carriers_of_each_sign_per_cm3": {"300 K": 5400000000000000.0, "600 K": 1.1e+18, "900 K": 9e+18}, "fermi_level_below_the_valence_band_top_eV": {"300 K": [-0.1, -0.04, 0.04, 0.21], "600 K": [-0.23, -0.14, -0.01, 0.2], "900 K": [-0.26, -0.22, -0.07, 0.19]}, "conductivity_mass_in_electron_masses": {"300 K": [0.41, 0.41, 0.41, 0.44], "600 K": [0.42, 0.42, 0.42, 0.45], "900 K": [0.43, 0.43, 0.44, 0.46]}, "seebeck_mass_in_electron_masses": {"300 K": [1.7, 1.7, 1.7, 1.6], "600 K": [1.7, 1.7, 1.7, 1.6], "900 K": [1.6, 1.6, 1.6, 1.6]}, "highest_power_factor_over_relaxation_time_1e10_W_per_m_K2_s": {"300 K": 23, "600 K": 58, "900 K": 100}, "doping_at_that_power_factor_per_cm3": {"300 K": 2e+20, "600 K": 4e+20, "900 K": 8e+20}, "seebeck_coefficient_at_that_power_factor_microvolt_per_K": {"300 K": 145, "600 K": 144, "900 K": 142}, "gap_of_these_bands_eV": 0.43}, "structure": {"cell": {"a": 6.338}, "sites": [["Mg", "8c", 0.25, 0.25, 0.25], ["Si", "4a", 0, 0, 0]], "relaxed_in": "r²SCAN", "starting_structure": "a measured one from the Crystallography Open Database"}, "ground_state": {"method": "r²SCAN", "program": "dft", "energy_above_hull_meV_per_atom": 0, "magnetic_order": "none"}, "notes_on_the_results": {"notes": ["The undoped crystal's own electrons and holes change the coefficient by 10 μV/K or more up to 10¹⁹ per cm³ at 600 K and up to 10¹⁹ at 900 K, and the second set's often at heavier doping and lower temperature too. Those values, of which some even have their sign reversed, hang on the gap, and on giving electrons and holes the same relaxation time. r²SCAN usually makes a gap too narrow. HSE06 gives these bands a gap of 0.55 eV.", "The bands have a gap of 0.43 eV, against a gap of 0.44 eV without spin–orbit coupling.", "Within 0.3 eV of their top, the valence bands have maxima at Γ (one valley, shared by 2 bands) and at Γ (one valley, 0.03 eV lower).", "The remaining notes are on the crystal's structure and ground state.", "In r²SCAN, a gap as narrow as this crystal's is often half the real one, or less."]}, "run_times": {"this_property": ["r²SCAN+SOC single point with band energies, 4 runs (3 atoms, 7×7×7 k-mesh): from 6 s (bands at 25 k-points) to 16 s (bands at 107 k-points) on 4 vCPUs, summing to 47 s.", "BoltzTraP2, band interpolation and Boltzmann transport (3 atoms, 5 bands, 236 irreducible k-points): 23 s on 4 vCPUs (AMD EPYC).", "BoltzTraP2, band interpolation and search for valleys (3 atoms, 5 bands, 236 irreducible k-points): 24 s on 4 vCPUs (AMD EPYC).", "Together these used 6.3 vCPU-minutes."]}}